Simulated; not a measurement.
{"formula": "Cs3TiTe3", "space_group": "C2/m", "property": "refractive index and optical absorption", "method": {"name": "r²SCAN+rVV10 by independent particles, moved to HSE06's gap, without excitons, local fields, phonons or spin–orbit coupling", "program": "dft", "known_error": "We have no test on magnets, and in our tests on 54 other crystals with direct gaps over 1.2 eV, it missed the refractive index measured below the gap by 3% on average."}, "notes": ["HSE06 can hold up moments and open a false gap in a compound that is really a metal, as many with one d electron or a mixed valence are.", "The onsets share the error of HSE06's gap. In our tests on 44 magnetic insulators of 3d metals, HSE06 missed the measured gap, mostly an edge of absorption, by 0.7 eV on average, and was usually too wide.", "Coordinates of k are in the reciprocal axes of the conventional cell.", "The remaining notes are on the crystal's structure and ground state.", "Without a U, the gap in r²SCAN+rVV10 of a compound with moments on an open d shell can be several times too narrow.", "r²SCAN+rVV10 can choose the wrong magnetic order, or give one to a crystal that really has none."], "caution": "Some of these results are doubtful; see the notes after them.", "structure": {"cell": {"a": 9.661, "b": 14.089, "c": 9.614, "beta": 107.54}, "sites": [["Cs", "4g", 0, 0.1599, 0], ["Cs", "4h", 0, 0.3011, 0.5], ["Cs", "4i", 0.3887, 0, 0.1301], ["Ti", "4i", 0.1343, 0, 0.6376], ["Te", "4i", 0.1452, 0, 0.3613], ["Te", "8j", 0.2292, 0.3485, 0.2228]], "relaxed_in": "r²SCAN+rVV10", "starting_structure": "a calculated one from the Alexandria database"}, "values": {"refractive_index_at_long_wavelengths": 2.13, "electronic_permittivity": 4.54, "refractive_index_at_589_nm": 2.34, "refractive_index_at_589_nm_by_polarisation": {"at 35° from c": 2.23, "along b": 2.32, "at 52° from a": 2.48}, "birefringence_at_long_wavelengths": 0.138, "birefringence_at_589_nm": 0.251, "abbe_number": null, "onset_of_direct_absorption_at_1_per_μm_eV": 2.0, "onset_above_band_gap_eV": 0.13, "onset_of_direct_absorption_at_10_per_μm_eV": 3.2, "direct_absorption_at_589_nm_per_μm": 2.7, "efficiency_of_an_ideal_solar_cell_0.5_μm_thick_by_direct_absorption_percent": 18.9}, "ground_state": {"method": "r²SCAN+rVV10", "program": "dft", "energy_above_hull_meV_per_atom": 0, "magnetic_order": "antiferromagnetic"}, "notes_on_the_results": {"notes": ["Every transition is moved up by 1.17 eV, which makes the least direct gap 1.87 eV, as in HSE06. That is also its band gap.", "The transition across r²SCAN+rVV10's least direct gap, at the zone-boundary point k = (0, 1, 0), is weak: its Kane energy 2|p|²/m is 0.02 eV, as a mean over polarisations. The first transition at that point whose mean Kane energy is 1 eV or more lies 2.70 eV higher.", "Some polarisation reaches 1 per μm at 1.91 eV, and at 2.04 eV all of them do, a spread of 0.13 eV. The first polarisation lies at 47° from c and the last along b, 90° apart.", "Up to 9 eV, the mean ε₂, smoothed by 0.1 eV, has peaks of 0.59 at 2.2 eV, 4.4 at 4.5 eV, 5.3 at 6.0 eV and 5.9 at 6.6 eV.", "Light of 589 nm lies above the direct gap, so the index there is the real part of a complex one, which we haven't tested and which can change fast with the wavelength. The mean index rises by 0.0516 from 656 to 486 nm, for an Abbe number of 25.9, which doesn't count, since the crystal absorbs at or near those wavelengths.", "Sunlight (AM1.5G) offers 17.7 mA/cm² above the band gap of 1.87 eV, of which a film 500 nm thick on a mirror, with no reflection at its front, absorbs 13.1. With only the radiative loss of a perfect absorber with that gap, a film's efficiency would be 18.9%. That is as uncertain as the absorption near the edge.", "The shift exceeds the gap that it corrects, so the strength of the absorption near the edge is uncertain. Where that absorption is strong, the index is uncertain too, even at long wavelengths. In a magnet one shift for all transitions is crude, and those within an ion's own shell, which colour many such crystals, are missing. If p, d or f levels of Te form a band edge, spin–orbit coupling mixes them, which can brighten a weak or forbidden transition, though not one that parity forbids, and can shrink the spread between polarisations."]}, "run_times": {"this_property": ["HSE06 single point with band energies (14 atoms, 18 k-points, bands at 4 k-points, spin-polarised): 76 s on 32 vCPUs (AMD EPYC).", "r²SCAN+rVV10 single point with independent-particle optics (14 atoms, 64 k-points, 200 bands, k·p interpolation between the k-points, spin-polarised): 1.7 min on 16 vCPUs (AMD EPYC).", "r²SCAN+rVV10 single point with independent-particle optics (14 atoms, 64 k-points, 1 k-point for the optics, 36 empty bands, spin-polarised): 78 s on 16 vCPUs (AMD EPYC).", "Together these used 88 vCPU-minutes."]}}